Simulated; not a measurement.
{"formula": "K3Er2YS6", "space_group": "C2/m", "property": "orbital make-up of the electronic states", "method": {"name": "r²SCAN+rVV10, with Löwdin's projections of the states", "program": "our DFT code", "known_error": "In our tests on 61 crystals, our DFT code and VASP agreed within 0.05 eV on a centre and 1 point on a share nine times in ten, but another choice of orbitals often changes a share by 10 to 60% of itself, and typically moves a centre by 0.1 eV, or by 0.3 for an early metal's d and 0.7 for a metal's p."}, "notes": ["Our DFT code projects the states on free atoms' orbitals, made orthogonal by Löwdin's method, and our own script averages over energy, so counts and shares are approximate.", "A shell's centre is the mean energy of the middle 80% of its filled states, over all its element's atoms, and its marks are the means around their 10% and 90% points. Its count includes its share of the bonds, so a formally empty shell has one too.", "Energies are from the valence-band top, and states are counted down to −17 eV. A shell may have gaps between its marks, so its centre is a mean and needn't be a level. Weight in a distant band can pull a mark far out, and the centre too.", "The shares of the highest filled and the lowest empty state are means over any states that are degenerate with them. Those within 0.3 eV can differ, since a flatter band nearby can outweigh that state.", "The rest of the states lies in shells that aren't named, such as most elements' outer s, or in no orbital, as between the atoms. Most metals' empty p shells aren't projected on, so their neighbours' counts and shares take in part of that weight.", "The d shells of Er and Y are wide enough to take in part of the neighbours' states, so their weight in the filled states can be too high.", "The remaining notes are on the crystal's structure and ground state.", "Er is calculated as trivalent, with its 4f electrons held in the core, so their moment and levels are left out. Its PAW file is pslibrary's, regenerated with an added f projector that was set by agreement with VASP.", "The gap in r²SCAN+rVV10 is usually too narrow, but the 4f levels that are left out, above all Pr's and Tb's, can really lie inside a wide gap, and make the real one narrower still."], "values": {"filled_shells": {"K 3p": {"electrons_per_atom": 6.0, "centre_eV": -12.76, "lower_mark_eV": -13.0, "upper_mark_eV": -12.4}, "Er 5d": {"electrons_per_atom": 1.8, "centre_eV": null, "lower_mark_eV": null, "upper_mark_eV": -1.2}, "Y 4d": {"electrons_per_atom": 1.7, "centre_eV": null, "lower_mark_eV": null, "upper_mark_eV": -1.1}, "S 3p": {"electrons_per_atom": 4.9, "centre_eV": -1.5, "lower_mark_eV": -2.6, "upper_mark_eV": -0.5}}, "shares_within_0.3_eV_of_the_valence_band_top_percent": {"S 3p": 96, "Er 5d": 1, "Y 4d": 1, "the rest": 2}, "shares_within_0.3_eV_of_the_conduction_band_bottom_percent": {"Er 5d": 46, "Y 4d": 27, "S 3p": 8, "the rest": 19}, "shares_of_the_highest_filled_state_percent": {"S 3p": 99, "the rest": 1}, "shares_of_the_lowest_empty_state_percent": {"Er 5d": 47, "Y 4d": 27, "S 3p": 7, "the rest": 20}}, "structure": {"cell": {"a": 6.916, "b": 11.981, "c": 7.62, "beta": 107.62}, "sites": [["K", "2a", 0, 0, 0], ["K", "4g", 0, 0.3338, 0], ["Er", "4h", 0, 0.1667, 0.5], ["Y", "2d", 0, 0.5, 0.5], ["S", "4i", 0.2316, 0, 0.7029], ["S", "8j", 0.2357, 0.332, 0.7031]], "relaxed_in": "r²SCAN+rVV10", "starting_structure": "a calculated one from the Alexandria database"}, "ground_state": {"method": "r²SCAN+rVV10", "program": "our DFT code", "energy_above_hull_meV_per_atom": 0, "magnetic_order_without_4f_moments": "none"}, "notes_on_the_results": {"notes": ["Part of Er 5d lies far down, among the s bands, which pull its lower mark down to −11.1 eV, and can pull its centre too, which comes out at −3.02 eV, so neither is given as a value.", "Part of Y 4d lies far down, among the s bands, which pull its lower mark down to −11.1 eV, and can pull its centre too, which comes out at −2.87 eV, so neither is given as a value.", "The highest energy at which K 3p holds most of the states is −12.59 eV, and the next band begins 0.60 eV above that."]}, "run_times": {"this_property": ["Our DFT code, r²SCAN+rVV10 single point with density of states (12 atoms, 100 k-points, 800-point k-mesh for the density of states): 44 s on 16 vCPUs (Intel Xeon)."]}}